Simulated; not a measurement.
{"formula": "SrMn(AsO4)2", "space_group": "C2/m", "property": "relaxed structure and formation energy", "method": {"name": "r²SCAN+U (U = 1.7 eV on Mn)", "program": "dft", "known_error": "On oxides and halides with a U in our tests, it missed measured formation enthalpies by 0.03 eV per atom and volumes by 1% on average. Its competing phases and elements may have used any of our builds. Put on one zero, their energies agreed within 0.13 meV per atom in nine of ten, but about one magnetic run in fifty ended in another state."}, "notes": ["A learned potential took the relaxation's first steps, and DFT finished it. No distortion of lower symmetry was looked for, except any that an order of spins or orbitals brings, so the crystal may be unstable against one.", "The hull is built from a list of measured and predicted phases of these elements, in the same method. Most of those were relaxed by a learned potential and then loosely by DFT, which in a few left the potential's cell as it was.", "The energies of the metals with a U, and of O₂, F₂ and Cl₂, each have a shift that is fitted to measured formation enthalpies.", "A label such as O1 counts that element's sites, in the structure's order.", "The formation energy is relative to fcc Sr (ferromagnetic in r²SCAN, unlike the real metal; the moments lower that metal by about 8 meV per Sr atom), Mn's fitted energy, black As (not its usual form) and O₂'s fitted energy.", "Our list of phases has no other structure of this formula, so none was compared.", "Its gap is called direct or indirect in the zone of the magnetic cell, which is twice as large as the crystal's primitive cell and folds its bands.", "In our tests on oxides, the gap in r²SCAN with a U missed measured ones by 0.5 eV on average, and was about as often too wide as too narrow.", "r²SCAN+U can choose the wrong magnetic order, or give one to a crystal that really has none."], "structure": {"cell": {"a": 8.001, "b": 5.353, "c": 7.369, "beta": 93.81}, "sites": [["Sr", "2a", 0, 0, 0], ["Mn", "2c", 0, 0, 0.5], ["As", "4i", 0.3694, 0, 0.7036], ["O", "4i", 0.2325, 0, 0.5203], ["O", "4i", 0.3058, 0, 0.9128], ["O", "8j", 0.0046, 0.2423, 0.3104]], "relaxed_in": "r²SCAN+U (U = 1.7 eV on Mn)", "before_relaxation": {"source": "a calculated one from the Alexandria database", "space_group": "C2/m", "cell": {"a": 8.176, "b": 5.449, "c": 7.487, "beta": 93.03}, "sites": [["Sr", "2a", 0, 0, 0], ["Mn", "2c", 0, 0, 0.5], ["As", "4i", 0.3658, 0, 0.7038], ["O", "4i", 0.232, 0, 0.5196], ["O", "4i", 0.3014, 0, 0.9141], ["O", "8j", 0.0078, 0.2417, 0.3087]]}}, "values": {"formation_energy_eV_per_atom": -1.952, "energy_above_hull_meV_per_atom": 32, "band_gap_eV": 2.22, "gap_is_direct": false, "least_direct_gap_eV": 2.26, "density_g_per_cm3": 4.43, "volume_Å3_per_atom": 13.12, "magnetic_order": "antiferromagnetic", "kind_of_order_is_decided_in_this_method": true, "net_moment_μB_per_formula_unit": 0.0, "dimensions_of_bonding": 3, "is_polar": false, "nearest_neighbours_Å": {"As–O": 1.65, "Mn–O": 1.86, "Sr–O": 2.57}, "neighbours": {"Sr": "10 O (2 at 2.57, 4 at 2.63 and 4 at 3.14 Å)", "Mn": "6 O (2 at 1.86 and 4 at 1.91 Å) [MnO₆ octahedron, angles 86 to 94°]", "As": "4 O (1 at 1.65, 1 at 1.68 and 2 at 1.72 Å) [AsO₄ tetrahedron, angles 106 to 122°]", "O1": "1 As at 1.68 Å and 1 Mn at 1.86 Å (As–O–Mn 131°)", "O2": "1 As at 1.65 Å and 3 Sr (1 at 2.57 and 2 at 3.14 Å)", "O3": "1 As at 1.72 Å, 1 Mn at 1.91 Å (As–O–Mn 129°) and 1 Sr at 2.63 Å"}, "shortest_distances_of_other_pairs_Å": {"Sr–Mn": 3.68}, "lowest_mixture_of_other_formulas": [{"formula": "SrAs2O6", "space_group": "P6_3/mcm", "share_of_atoms": 0.75, "formation_energy_eV_per_atom": -2.033, "structure_is_from": "the Materials Project"}, {"formula": "MnO2", "space_group": "P4_2/mnm", "share_of_atoms": 0.25, "formation_energy_eV_per_atom": -1.836, "structure_is_from": "the Materials Project"}], "energy_above_that_mixture_meV_per_atom": 32}, "notes_on_the_results": {"notes": ["Through its 10 O, Sr shares edges with 6 Sr, 2 Mn and 4 As, and corners with 2 As. Through its 6 O, Mn shares edges with 2 Sr, and corners with 6 As. Through its 4 O, As shares edges with 2 Sr, and corners with 1 Sr and 3 Mn.", "Occupations of the d shells' natural orbitals, out of 1 for each spin, with U = 1.7 eV on Mn: Mn, majority 0.99 × 3, 0.47, 0.46 and minority 0.32, 0.31, 0.15, 0.13, 0.10."]}, "run_times": {"relaxation_and_ground_state": ["The learned potential PET-OMat, first guess at the structure, which DFT may not use (12 atoms): 8 s on 4 vCPUs (AMD EPYC).", "r²SCAN+U single point, 9 runs: from 6 s (12 atoms, 63 k-points, light settings) to 16 s (24 atoms, 32 k-points, spin-polarised, light settings) on 4 vCPUs (AMD EPYC), summing to 1.8 min.", "r²SCAN+U single point, 5 runs (spin-polarised): from 7 s (24 atoms, 32 k-points, light settings) to 36 s (24 atoms, 128 k-points) on 16 vCPUs (AMD EPYC), summing to 74 s.", "r²SCAN+U relaxation (12 atoms, 63 k-points, spin-polarised, 7 steps): 13 s on 16 vCPUs (AMD EPYC).", "r²SCAN+U single point with band energies, 3 runs (24 atoms, 128 k-points, spin-polarised): from 33 s (bands at 30 k-points) to 64 s (bands at 147 k-points) on 16 vCPUs (AMD EPYC), summing to 2.4 min.", "Together these used 70 vCPU-minutes."]}}